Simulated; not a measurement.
{"formula": "LaCu2Sn", "space_group": "Pmmn", "property": "relaxed structure and formation energy", "method": {"name": "r²SCAN", "program": "dft", "known_error": "On alloys and other crystals with few anions or none in our tests, it missed measured formation enthalpies by 0.05 eV per atom and volumes by 1.5% on average. Its competing phases and elements may have used any of our builds. Put on one zero, their energies agreed within 0.13 meV per atom in nine of ten, but about one magnetic run in fifty ended in another state."}, "notes": ["A learned potential took the relaxation's first steps, and DFT finished it. No distortion of lower symmetry was looked for, except any that an order of spins or orbitals brings, so the crystal may be unstable against one.", "The values with spin–orbit coupling rest on a further run, with no atom moved. All the others leave it out.", "The hull is built from a list of measured and predicted phases of these elements, in the same method. Most of those were relaxed by a learned potential and then loosely by DFT, which in a few left the potential's cell as it was.", "In our tests the cohesive energies of 22 transition metals missed by 0.4 eV per atom on average, and a compound carries its elements' errors in proportion.", "The states at the Fermi level are averaged over about 0.1 eV.", "The formation energy is relative to double hcp La, fcc Cu and grey Sn.", "r²SCAN puts grey tin, the reference for Sn, about 0.1 eV per atom too far below white tin, the metal (against the real difference in Mehl et al., arXiv:2010.07168). So a metal's formation energy can be about 0.1 eV too high for each Sn atom, as our fit to measured intermetallics also finds, with a wide scatter. That changes its energy above the hull only where elemental Sn is a competing phase."], "structure": {"origin_choice": 2, "cell": {"a": 4.406, "b": 6.764, "c": 5.639}, "sites": [["La", "2a", 0.25, 0.25, 0.146], ["Cu", "4e", 0.25, 0.0353, 0.6244], ["Sn", "2b", 0.25, 0.75, 0.2996]], "relaxed_in": "r²SCAN", "before_relaxation": {"source": "a calculated one from the Alexandria database", "space_group": "Pmmn", "origin_choice": 2, "cell": {"a": 4.49, "b": 6.83, "c": 5.521}, "sites": [["La", "2a", 0.25, 0.25, 0.1546], ["Cu", "4e", 0.25, 0.0314, 0.6361], ["Sn", "2b", 0.25, 0.75, 0.2921]]}}, "values": {"formation_energy_eV_per_atom": -0.41, "energy_above_hull_meV_per_atom": 91, "cohesive_energy_eV_per_atom": 4.16, "band_gap_eV": 0.0, "states_at_fermi_level_per_eV_per_atom": 0.43, "unenhanced_sommerfeld_coefficient_mJ_per_K2_per_mol_of_atoms": 1.02, "density_g_per_cm3": 7.6, "volume_Å3_per_atom": 21.01, "magnetic_order": "none", "formation_energy_with_spin_orbit_eV_per_atom": -0.41, "band_gap_with_spin_orbit_eV": 0.0, "states_at_fermi_level_with_spin_orbit_per_eV_per_atom": 0.43, "dimensions_of_bonding": 3, "is_polar": false, "nearest_neighbours_Å": {"Cu–Cu": 2.66, "Cu–Sn": 2.66, "La–Cu": 3.06}, "neighbours": {"La": "8 Cu (2 at 3.06, 4 at 3.20 and 2 at 3.28 Å) and 4 Sn (2 at 3.34 and 2 at 3.49 Å) [2 more Sn at 3.82 Å]", "Cu": "3 Cu (2 at 2.66 and 1 at 2.90 Å), 3 Sn (1 at 2.66 and 2 at 2.67 Å) and 4 La (1 at 3.06, 2 at 3.20 and 1 at 3.28 Å)", "Sn": "6 Cu (2 at 2.66 and 4 at 2.67 Å) and 4 La (2 at 3.34 and 2 at 3.49 Å) [2 more La at 3.82 Å]"}, "lowest_mixture_of_other_formulas": [{"formula": "LaCuSn", "space_group": "P6_3/mmc", "share_of_atoms": 0.75, "formation_energy_eV_per_atom": -0.668, "structure_is_from": "the Materials Project"}, {"formula": "Cu", "share_of_atoms": 0.25}], "energy_above_that_mixture_meV_per_atom": 91}, "notes_on_the_results": {"notes": ["Another structure of this formula, one built by analogy with a form of PmCu₂Sn, in space group Fm-3m, lies 73 meV per atom above the crystal.", "No lower state came from starting with parallel or opposed spins."]}, "run_times": {"relaxation_and_ground_state": ["The learned potential PET-MAD, first guess at the structure, which DFT may not use (8 atoms): 9 s on 4 vCPUs (Intel Xeon).", "r²SCAN single point, 8 runs (8 atoms): from 9 s (200 k-points, light settings) to 22 s (200 k-points, spin-polarised, light settings) on 4 vCPUs (AMD EPYC), summing to 2.1 min.", "r²SCAN single point, 4 runs (16 atoms, 96 k-points, spin-polarised, light settings): 13 to 17 s each on 16 vCPUs (AMD EPYC), summing to 62 s.", "r²SCAN relaxation (8 atoms, 240 k-points, 5 steps): 11 s on 16 vCPUs (AMD EPYC).", "r²SCAN single point with band energies (8 atoms, 280 k-points, bands at 246 k-points): 9 s on 16 vCPUs (AMD EPYC).", "r²SCAN single point with density of states (8 atoms, 128 k-points, 1,024-point k-mesh for the density of states): 9 s on 16 vCPUs (AMD EPYC).", "r²SCAN+SOC single point with density of states (8 atoms, 128 k-points, 1,024-point k-mesh for the density of states): 35 s on 16 vCPUs (AMD EPYC).", "Together these used 43 vCPU-minutes."]}}